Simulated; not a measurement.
{"formula": "BaAgScS3", "space_group": "Pnma", "property": "point defect", "of": {"defect": "Mn on Sc's site"}, "method": {"name": "DD-RSH-CAM supercell at one k-point, with the atoms held where r²SCAN left them after a search in PBEsol, and corrected for its size", "program": "VASP 6.6.1, with our DFT code for the band gap and the permittivities, and pydefect 0.10.1 for the correction", "known_error": "Only four levels of V to Ni in semiconductors were checked, which were 0.5 eV from measured ones on average and up to 1.2."}, "notes": ["Charges from +4 to −2 were calculated, in a supercell of 72 atoms whose images lie 10.1 Å apart. There, at one mean-value k-point, away from Γ, VASP relaxed 42 defect structures with PBEsol, and then, with r²SCAN, the best at each charge that the defect held. A relaxation stops, often at its first step in the second functional, once it is predicted to gain under 4 meV more in the first or 8 meV in the second, and that gain is counted. One that runs out of steps may have up to 50 meV left. The size correction (after Kumagai and Oba) uses a static permittivity of 13 to 20 by axis.", "Only the nearest neighbours are listed, so longer bonds may be left out.", "The remaining notes are on the crystal's structure and ground state.", "r²SCAN puts Cu's and Ag's filled d levels too high, so such a compound's gap is typically 0.6 to 1.1 eV too narrow, and can close."], "caution": "Some of these results are doubtful; see the notes after them.", "structure": {"cell": {"a": 13.721, "b": 4.006, "c": 10.132}, "sites": [["Ag", "4c", 0.0047, 0.25, 0.0959], ["Ba", "4c", 0.2651, 0.25, 0.5464], ["Sc", "4c", 0.4837, 0.25, 0.838], ["S", "4c", 0.1073, 0.25, 0.8612], ["S", "4c", 0.136, 0.25, 0.2666], ["S", "4c", 0.4097, 0.25, 0.0684]], "relaxed_in": "r²SCAN", "starting_structure": "a calculated one from the Open Quantum Materials Database"}, "values": {"host_band_gap_eV": 2.34, "stable_charges": [0, -1], "further_charges_may_be_stable": true, "transition_levels": [{"charges": "0/-1", "above_valence_band_eV": null, "below_conduction_band_eV": null}]}, "ground_state": {"method": "r²SCAN", "program": "our DFT code", "energy_above_hull_meV_per_atom": 22, "magnetic_order": "none"}, "notes_on_the_results": {"notes": ["VASP then ran DD-RSH-CAM on five of the defect's structures and on the perfect cell, with the atoms held. Those are the states that were stable in r²SCAN or might become so, with any other spin that lay lowest in PBEsol but that neither of the two could hold, and the hybrid hasn't tested any other charge. The valence-band top is the perfect cell's highest level, moved by r²SCAN's step from its k-point to the true top, and the gap of 2.3 eV is DD-RSH-CAM's by our DFT code. DD-RSH-CAM's share of exact exchange falls from 100% at short range to 16% at long range, which is the inverse of the crystal's electronic permittivity, and is half way between at 0.4 Å.", "As the Fermi level rises through the gap, the defect's charge goes from 0 to −1. (0/−1) isn't settled: at a charge of 0, a further hole may well be held like the one before it, but this method can't show by how much. It isn't known whether the defect can turn positive.", "Counting from the valence-band top, the study from r²SCAN's energies, in HSE06's gap of 1.9 eV, has (0/−1) at 0.52 eV. That puts (0/−1) 1.36 eV below HSE06's conduction-band bottom.", "At a charge of −1, with five unpaired electrons and 98% of the atoms' spin on one Mn, it has 5 S at 2.49 to 2.84 Å, where Sc had 6 S at 2.55 to 2.69 Å (of which 1 S is now 3.16 Å away).", "In DD-RSH-CAM some of the charge is in a band at a charge of +2 and −2, so those are left out.", "At a charge of 0, DD-RSH-CAM leaves a force of 0.7 eV/Å, net of any in the perfect cell, on an atom of a localised state that misses being stable by 0.04 eV, so that state might gain up to some tenths of an eV by relaxing.", "At a charge of +1 at least one starting structure didn't settle, or rearranged the whole cell, and is left out. Where Mn has a partly filled d or f shell, its levels are less sure, since its structures and spins come from semilocal functionals, and a hybrid too can misplace such a shell.", "These further numbers aren't settled. By DD-RSH-CAM's own states, at +2, +1, 0, −1 and −2, (0/−1) lies 0.00 eV inside the valence band."]}, "run_times": {"this_property": ["Our DFT code, r²SCAN DFPT permittivity and Born charges with their ground state (24 atoms, 48 k-points, further k-points of its own for the field's response): 3.3 min on 16 vCPUs (Intel Xeon).", "Our DFT code, RPA@r²SCAN dielectric matrix at one q-point with its ground state (24 atoms, 2 k-points, 2,323 empty bands, 100 eV screening cutoff): 1.7 min on 16 vCPUs (AMD EPYC).", "Our DFT code, DD-RSH-CAM single point (24 atoms, 32 k-points): 5.9 min on 32 vCPUs (Intel Xeon).", "Our DFT code, r²SCAN single point (24 atoms, 20 k-points): 15 s on 4 vCPUs (Intel Xeon).", "Our DFT code, HSE06 single point (24 atoms, 32 k-points): 2.3 min on 32 vCPUs (Intel Xeon).", "Our DFT code, r²SCAN single point with band energies (24 atoms, 63 k-points, bands at 4 k-points): 12 s on 16 vCPUs (Intel Xeon).", "Our DFT code, r²SCAN DFPT Γ-point phonons, permittivity and Born charges with their ground state (24 atoms, 48 k-points, further k-points of its own for the field's response): 4.8 min on 16 vCPUs (Intel Xeon).", "pydefect, finite-size charge corrections, 43 runs: 1 to 3 s each on 4 vCPUs, summing to 94 s.", "Its runs, timed or not, include those on the perfect crystal, and the semilocal search for the defect's structures."]}}